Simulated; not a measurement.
{"formula": "GaAlAs2", "space_group": "P-4m2", "property": "a dopant's or impurity's charge states, levels and formation energy", "of": {"defect": "La on Ga's site"}, "series": ["Guests on Ga's site in GaAlAs2 (P-4m2)", "La on Ga's site in different crystals"], "results": {"r²SCAN": {"method": {"name": "r²SCAN supercell at one k-point, searched from several starting structures in PBEsol, corrected for its size, and set against HSE06's band edges", "program": "VASP 6.6.1 for the supercells and the alignment of the band edges, and our DFT code for the host's permittivities, gap in HSE06 and competing phases, with our own scripts for the search, the relaxations and the size correction", "known_error": "As it's run here, against 16 measured levels of s and p elements on a site (12 in Si or Ge), this method was 0.09 eV off on average, or 7% of the gap (34% at worst), where guessing mid-gap is 31% off. That passed our mark. It gave no value for 2 more. The tests of the method as it's run here weren't blind: the calculation, and our rules for which values count, were refined after results on those cases had been seen, though nothing was fitted to them. Formation energies were checked only for 8 interstitial 3d metals in Si, and were 0.43 eV (16%) from measured ones on average, and mostly too low.", "formation_energies": "They are VASP's, and aren't shifted to our DFT code's, since no repeat in that code gave one. Only one of the host's elements is set by our DFT code's formation energy of the host. VASP's PAW files here are lighter, and on 247 binary compounds such files' formation energies differed from our DFT code's by 2% on average, but by up to 0.6 eV an ion in oxides."}, "values": {"stable_charges": null, "transition_levels": null, "formation_energy_with_fermi_level_at_valence_band_top_eV": null, "formation_energy_with_fermi_level_in_mid_gap_eV": null}}, "HSE06": {"method": {"name": "HSE06 supercell at one k-point, with the atoms relaxed from where r²SCAN left them after a search in PBEsol, and also from where the other hybrid did, and corrected for its size", "program": "Our DFT code, after the semilocal runs in VASP 6.6.1, with our own scripts for the search, the relaxations and the size correction", "known_error": "As it's run here, against 18 measured levels of s and p elements on a site (13 in Si or Ge), this method was 0.08 eV off on average, or 9% of the gap (36% at worst), and mostly too high, where guessing mid-gap is 32% off. That passed our mark. The tests of the method as it's run here weren't blind: the calculation, and our rules for which values count, were refined after results on those cases had been seen, though nothing was fitted to them."}, "values": {"stable_charges": null, "transition_levels": null}}, "DD-RSH-CAM": {"method": {"name": "DD-RSH-CAM supercell at one k-point, with the atoms relaxed from where r²SCAN left them after a search in PBEsol, and also from where the other hybrid did, and corrected for its size", "program": "Our DFT code, after the semilocal runs in VASP 6.6.1, with our own scripts for the search, the relaxations and the size correction", "known_error": "As it's run here, against 16 measured levels of s and p elements on a site (13 in Si or Ge), this method was 0.10 eV off on average, or 10% of the gap (42% at worst), and mostly too high, where guessing mid-gap is 31% off. That passed our mark. It gave no value for 2 more. The tests of the method as it's run here weren't blind: the calculation, and our rules for which values count, were refined after results on those cases had been seen, though nothing was fitted to them."}, "values": {"stable_charges": null, "transition_levels": null}}}, "agreement": "No functional gave this defect settled charges or levels, so there are none to compare.", "explaining_quantities": {"about": "These are for the first supercell, and the charges that came out stable, except those whose energy is only an estimate. Each functional relaxes from the last one's structure, and stops once it's predicted to gain under 8 meV more (16 in r²SCAN, after its first step), so distances may be a few hundredths of an Å off its own minimum, or still the last one's. One k-point can split bonds that should be equal, by as much as 6% for a soft centre in a narrow gap, and so a splitting of that size doesn't show a real distortion. A guest's move off its site may be false too. Orbitals are Kohn–Sham ones at the supercell's one k-point, which misses the band edges, and count from that functional's own valence-band top with no correction for the cell's charge, so they aren't transition levels. The nearest atoms needn't all be bonded.", "host_band_edges_on_r²SCAN's_structure_with_the_mean_potentials_aligned": {"r²SCAN": {"valence_band_top_eV": 0.0, "conduction_band_bottom_eV": 1.45}, "HSE06": {"valence_band_top_eV": -0.2, "conduction_band_bottom_eV": 1.65}}, "r²SCAN": {"moments_and_shares": "within VASP's atomic spheres", "nearest_atoms_of_the_replaced_atom_Å": {"As": [2.46, 2.46, 2.46, 2.46]}, "by_charge": {"0": {"is_settled": false, "nearest_atoms_Å": {"As": [2.8, 2.8, 2.82, 3.14], "Ga": [3.37], "Al": [3.48]}, "guest_off_its_site_Å": 0.91, "largest_move_of_a_host_atom_Å": 0.53, "the_cell's_moment_μB": 0, "highest_filled_orbital": {"eV": -0.04, "percent_on_the_guest": 11}, "lowest_empty_orbital": {"eV": 2.03, "percent_on_the_guest": 13}}}}, "HSE06": {"moments_and_shares": "Hirshfeld's and Voronoi's, in our DFT code", "nearest_atoms_of_the_replaced_atom_Å": {"As": [2.46, 2.46, 2.46, 2.46]}, "by_charge": {"0": {"is_settled": false, "nearest_atoms_Å": {"As": [2.82, 2.83, 2.84, 2.86]}, "guest_off_its_site_Å": 0.1, "largest_move_of_a_host_atom_Å": 0.45, "the_cell's_moment_μB": 0, "highest_filled_orbital": {"eV": -0.19, "percent_on_the_guest": 5}, "lowest_empty_orbital": {"eV": 2.35, "percent_on_the_guest": 10}}}}, "DD-RSH-CAM": {"moments_and_shares": "Hirshfeld's and Voronoi's, in our DFT code", "nearest_atoms_of_the_replaced_atom_Å": {"As": [2.46, 2.46, 2.47, 2.47]}, "by_charge": {"+1": {"is_settled": false, "nearest_atoms_Å": {"As": [2.82, 2.83, 2.85, 3.03], "Al": [3.48, 3.52]}, "guest_off_its_site_Å": 0.84, "largest_move_of_a_host_atom_Å": 0.67, "the_cell's_moment_μB": 1, "moment_on_the_guest_μB": 0.12, "highest_filled_orbital": {"eV": -0.12, "percent_on_the_guest": 6}, "lowest_empty_orbital": {"eV": 0.55, "percent_on_the_guest": 11}}, "0": {"is_settled": false, "nearest_atoms_Å": {"As": [2.83, 2.83, 2.85, 2.85]}, "guest_off_its_site_Å": 0.11, "largest_move_of_a_host_atom_Å": 0.45, "the_cell's_moment_μB": 0, "highest_filled_orbital": {"eV": -0.18, "percent_on_the_guest": 6}, "lowest_empty_orbital": {"eV": 2.42, "percent_on_the_guest": 10}}}}}, "structure": {"host": {"relaxed_in": "r²SCAN", "relaxed_by": "our DFT code", "cell": {"a": 4.014, "c": 5.669}, "sites": [["Ga", "1a", 0, 0, 0], ["Al", "1c", 0.5, 0.5, 0.5], ["As", "2g", 0, 0.5, 0.2507]], "starting_structure": "an ordered model of a disordered alloy, made by putting other elements into a structure from the Materials Project or the Crystallography Open Database and relaxing it with the learned potential PET-OMat"}, "defect_in_r²SCAN": {"supercell_vectors_Å": [[-4.014, -8.028, -5.669], [4.014, -8.028, 5.669], [-8.028, 4.014, 5.669]], "the_16_nearest_atoms_from_the_guest_by_charge_Å": {"0, not settled": [["As", -0.85, -2.37, 1.23], ["As", -0.82, 2.4, 1.2], ["As", 1.58, 0.0, -2.33], ["As", -2.56, -0.03, -1.81], ["Ga", 3.32, 0.03, -0.57], ["Al", 1.23, -2.13, 2.46], ["Al", 1.24, 2.17, 2.45], ["As", 3.16, -2.0, 0.89], ["As", 3.16, 2.02, 0.9], ["As", 1.25, 0.03, 3.69], ["Ga", -0.72, -4.11, -0.41], ["Ga", -0.72, 4.11, -0.46], ["Al", 1.28, -2.09, -3.45], ["Al", 1.31, 2.08, -3.48], ["Al", -2.86, 2.05, 2.42], ["Al", -2.89, -2.08, 2.46]]}}}, "notes": {"on all the methods": ["Charges from +2 to −4 were calculated, in a supercell of 48 atoms whose images lie 10.6 Å apart. There, at one mean-value k-point, away from Γ, VASP relaxed 29 defect structures with PBEsol, and then, with r²SCAN, the best at each charge that the defect held. A relaxation stops, often at its first step in the second functional, once it is predicted to gain under 4 meV more in the first or 8 meV in the second (16 after its first step), and that gain is counted. One that runs out of steps may have up to 50 meV left. The size correction (after Kumagai and Oba) uses a static permittivity of 11.8.", "An electron that might trap itself beside it wasn't sought.", "Only the nearest neighbours are listed, so longer bonds may be left out.", "Every value leaves out spin–orbit coupling, which in r²SCAN narrows the host's gap by 0.10 eV (7%).", "The host was relaxed with its symmetry kept. On a coarser k-mesh that both codes took, VASP's gap with the supercell's PAW files differs from our DFT code's in HSE06 by −0.003 eV (−0.2%), and in DD-RSH-CAM by −0.003 eV (−0.2%).", "DD-RSH-CAM's share of exact exchange comes from the electronic permittivity in r²SCAN, and wasn't made self-consistent. Fitted to the screening in the random-phase approximation on r²SCAN's bands, its inverse range is 1.20 Å⁻¹.", "The search can miss a lower structure. In the quickest 59 settled defects of a random sample, twelve further random starting structures at each charge that they held lowered the least energy at some Fermi level by over 0.1 eV in 8, in r²SCAN's first supercell, and by up to 1.3 eV (26% of that gap). This record's search had no such random structures.", "These energies are the first supercell's alone, at one k-point. ", "To scale any error here, 0.1 eV is 5.4% of this crystal's gap in HSE06. The tests and other runs of ours that the methods' notes cite mostly used earlier builds of the programs."], "on r²SCAN": ["The band edges are HSE06's, by our DFT code, 1.8 eV apart, with the top placed by VASP. Aligned by the mean electrostatic potential, HSE06's valence-band top lies 0.20 eV below r²SCAN's, and its conduction-band bottom 0.19 eV above r²SCAN's, whose gap is 1.45 eV with the supercell's settings. Unless it is said below, a deep level stays put while those edges move, so its depth changes by that edge's shift.", "The defect's levels aren't settled, since the search for a trapped hole found, as its lowest, one that has at most a quarter of its orbital on any one atom, and whose depth this method can't give.", "What follows is what came out all the same, and none of it is settled. The states that are counted give no level in the gap.", "At a charge of 0, it has 4 As at 2.80 to 3.14 Å and 1 Ga at 3.37 Å, where Ga had 4 As at 2.46 Å, and lies 0.9 Å off the site.", "At a charge of +2 it can rearrange, but the best such structure that was found misses being stable by 0.37 eV where it comes nearest: it has 4 As at 2.81 to 3.00 Å, where Ga had 4 As at 2.46 Å, and lies 0.9 Å off the site, and 2 As atoms have moved 0.7 to 0.8 Å away from the defect's site.", "Formation energy, not settled: 2.65 eV with the Fermi level in mid-gap (2.65 eV at the valence-band top and 2.65 eV at the conduction-band bottom), under the conditions of growth that favour the defect most, with chemical potentials, counted from the elements at 0 K, of −3.61 eV for La and −0.87 eV for Ga, in equilibrium with solid GaAs from the Materials Project and solid LaAs from the Materials Project. These energies put the crystal 4 meV per atom above its competing phases of other formulas, which is within the functional's error, so it is taken as level with them, which narrows the chemical potentials' range or fixes them.", "At a charge of −4 at least one starting structure didn't settle, or moved atoms too far out for this cell, and is left out. Where La has a partly filled d or f shell, its levels are less sure, since r²SCAN misplaces such a shell.", "These further numbers aren't settled. At a charge of +1 the search for a trapped hole found one that is bound by 0.16 eV, but only 23% of it lies on its leading atom. The distortion that traps the hole costs 0.18 eV, so that its light would peak at 1.50 eV.", "The chemical potentials rest on energies at 0 K in r²SCAN, by our DFT code, of the elements, the host and any competing phases, each relaxed within its symmetry and searched for lower magnetic states in small cells. Those phases were picked from lists of known and predicted crystals by earlier calculations and learned potentials' estimates, so one may have been missed. Unmeasured cells that seem to be only the host with a little of the guest weren't counted.", "The formation energy depends only on the difference between the two chemical potentials, and other pairs may give the same."], "on HSE06": ["The defect's levels aren't settled, since the search for a trapped hole found, as its lowest, one that has at most a quarter of its orbital on any one atom, and whose depth this method can't give. What follows is what came out all the same, and none of it is settled.", "Our DFT code then relaxed the perfect cell and eight of the defect's structures in HSE06, on the same lattice. The perfect cell's atoms hardly moved. The valence-band top and the gap of 1.85 eV are HSE06's by our DFT code for the crystal's own cell, whose atoms were relaxed likewise, but on a k-mesh and with its symmetry kept. That hardly changed the gap.", "At each structure's end our DFT code searched for a lower electronic state, with the net spin free. The atoms were held in that search, so it can miss a state that is lower only once they have moved. For the states that count it found none more than 0.03 eV lower.", "At a charge of 0 the defect was also relaxed from the structure and spin that it has in DD-RSH-CAM, which gave no clearly lower state that it holds tightly.", "The states that are counted give no level in the gap.", "Counting from the valence-band top, the study from r²SCAN's energies, in the same gap, has no level in the gap.", "At a charge of 0, it has 4 As at 2.82 to 2.86 Å, where Ga had 4 As at 2.46 Å.", "At a charge of +2 it can rearrange, but the best such structure that was found misses being stable by 0.27 eV where it comes nearest: it has 4 As at 2.81 to 2.98 Å, where Ga had 4 As at 2.46 Å, and lies 0.9 Å off the site, and 2 As atoms have moved 0.7 to 0.8 Å away from the defect's site.", "The defect's own relaxation in HSE06 gained 0.02 eV at +2, 0.07 eV at +1, 0.13 eV at 0, 0.02 eV at −1, 0.02 eV at −2, 0.01 eV at −3 and 0.01 eV at −4.", "At a charge of −4 at least one starting structure didn't settle, or moved atoms too far out for this cell, and is left out. Where La has a partly filled d or f shell, its levels are less sure, since its starting structures and spins come from semilocal functionals, and a hybrid too can misplace such a shell."], "on DD-RSH-CAM": ["The defect's levels aren't settled, since the search for a trapped hole found, as its lowest, one that has at most a quarter of its orbital on any one atom, and whose depth this method can't give. What follows is what came out all the same, and none of it is settled.", "Our DFT code then relaxed the perfect cell and eight of the defect's structures in DD-RSH-CAM, on the same lattice. The perfect cell's atoms moved by up to 0.01 Å, which gained 0.01 eV, and the defect's structures were given the same moves beforehand. The valence-band top and the gap of 2.01 eV are DD-RSH-CAM's by our DFT code for the crystal's own cell, whose atoms were relaxed likewise, but on a k-mesh and with its symmetry kept. That narrowed the gap by 0.01 eV. DD-RSH-CAM's share of exact exchange falls from 100% at short range to 10% at long range, which is the inverse of the crystal's electronic permittivity, and is half way between at 0.4 Å.", "At each structure's end our DFT code searched for a lower electronic state, with the net spin free. The atoms were held in that search, so it can miss a state that is lower only once they have moved. For the states that count it found none more than 0.03 eV lower.", "At a charge of 0 the defect was also relaxed from the structure and spin that it has in HSE06, which gave the state that counts, whose gain on relaxing is from there.", "As the Fermi level rises through the gap, the defect's charge goes from +1 to 0. (+1/0) lies 0.04 eV above the valence-band top and 1.97 eV below the conduction-band bottom.", "Counting from the valence-band top, the study from r²SCAN's energies, in HSE06's gap of 1.8 eV, has no level in the gap.", "At a charge of 0, it has 4 As at 2.84 Å, where Ga had 4 As at 2.46 Å. At a charge of +1, with one unpaired electron and 50% of the atoms' spin on two As and one La, it has 4 As at 2.82 to 3.03 Å, where Ga had 4 As at 2.46 Å, and lies 0.8 Å off the site.", "At a charge of +2 it can rearrange, but the best such structure that was found misses being stable by 0.09 eV where it comes nearest: it has 4 As at 2.81 to 2.98 Å, where Ga had 4 As at 2.46 Å, and lies 0.9 Å off the site, and 2 As atoms have moved 0.7 to 0.8 Å away from the defect's site.", "The defect's own relaxation in DD-RSH-CAM gained 0.03 eV at +2, 0.04 eV at +1, 0.01 eV at 0, 0.02 eV at −1, 0.03 eV at −2, 0.03 eV at −3 and 0.03 eV at −4. At a charge of +1 a carrier has a wide orbital, which in so small a cell gains up to 0.19 eV too much by exchange with itself, so it may be bound that much less.", "At a charge of −4 at least one starting structure didn't settle, or moved atoms too far out for this cell, and is left out. Where La has a partly filled d or f shell, its levels are less sure, since its starting structures and spins come from semilocal functionals, and a hybrid too can misplace such a shell."]}, "run_times": ["HSE06 single point, with a search for lower states, in our DFT code (48 atoms): 100 s on 8 vCPUs (AMD EPYC).", "HSE06 relaxation, with a search for lower states, in our DFT code, 10 runs (48 atoms): 65 to 1,282 s each on 8 vCPUs (AMD EPYC, Intel Xeon).", "HSE06 band edges of the host in our DFT code (4 atoms): 5 s on 16 vCPUs (AMD EPYC).", "HSE06 relaxation of the host's own cell in our DFT code (4 atoms): 9 s on 8 vCPUs (AMD EPYC).", "HSE06 band edges of the host in our DFT code (4 atoms): 15 s on 8 vCPUs (Intel Xeon).", "DD-RSH-CAM single point, with a search for lower states, in our DFT code (48 atoms): 183 s on 8 vCPUs (AMD EPYC).", "DD-RSH-CAM relaxation, with a search for lower states, in our DFT code, 9 runs (48 atoms): 120 to 886 s each on 8 vCPUs (AMD EPYC, Intel Xeon).", "DD-RSH-CAM band edges of the host in our DFT code (4 atoms): 6 s on 16 vCPUs (AMD EPYC).", "DD-RSH-CAM relaxation of the host's own cell in our DFT code (4 atoms): 11 s on 8 vCPUs (AMD EPYC).", "DD-RSH-CAM band edges of the host in our DFT code (4 atoms): 22 s on 8 vCPUs (Intel Xeon)."]}